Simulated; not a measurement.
{"formula": "CsAgCl2", "space_group": "P4/nmm", "property": "large polarons", "method": {"name": "r²SCAN+rVV10, by Fröhlich's model and Feynman's solution of it, from the band masses, the Born charges and the vibrations at Γ, with the response to a field in r²SCAN", "program": "dft", "known_error": "In our tests on six simple semiconductors and halides, the electrons' coupling lay within 20% of the value that follows from measurements in five (listed by Devreese, arXiv:cond-mat/0004497) and was half of it in CuCl (whose measured phonon we took from memory), and holes, edges of d or f bands and compounds of Pb, Bi or Po weren't tested."}, "notes": ["Masses are in electron masses, at the polar phonons' energy from each band edge, and α is the Fröhlich coupling. The model leaves out short-range forces, which can trap a carrier whatever its α.", "The remaining notes are on the crystal's structure and ground state.", "r²SCAN+rVV10 puts Cu's and Ag's filled d levels too high, so such a compound's gap is typically 1 to 2 eV too narrow, and can close."], "caution": "Some of these results are doubtful; see the notes after them.", "structure": {"origin_choice": 2, "cell": {"a": 5.001, "c": 9.742}, "sites": [["Cs", "2c", 0.25, 0.25, 0.2917], ["Ag", "2c", 0.25, 0.25, 0.8976], ["Cl", "2a", 0.75, 0.25, 0], ["Cl", "2c", 0.25, 0.25, 0.6408]], "relaxed_in": "r²SCAN+rVV10", "starting_structure": "a calculated one from the Materials Project"}, "values": {"electron_frohlich_coupling": 3.04, "electron_polaron_binding_meV": 59, "electron_polaron_mass_m_e": 0.68, "hole_frohlich_coupling": 8.61, "hole_polaron_binding_meV": null, "hole_polaron_mass_m_e": null, "mean_longitudinal_polar_phonon_meV": 19}, "ground_state": {"method": "r²SCAN+rVV10", "program": "dft", "energy_above_hull_meV_per_atom": 0, "magnetic_order": "none"}, "notes_on_the_results": {"notes": ["ε∞ is 3.05 and ε₀ is 7.08, and 1/ε∞ − 1/ε₀, as a mean over directions, is 0.185. The longitudinal polar modes that screen most lie between 12 and 29 meV.", "Electrons, at Γ: the conductivity mass is 0.36, and α uses ⟨√m⟩² = 0.36. Summed over the polar modes, α is 3.04, and with a mean phonon of 19 meV the length √(ħ/2mω) is 23.9 Å. The polaron is bound by 58.9 meV, and its mass is 0.68.", "Holes, at M: the conductivity mass is 1.9, and α uses ⟨√m⟩² = 3.0, over 2 bands. Summed over the polar modes, α is 8.61, and with a mean phonon of 19 meV the length √(ħ/2mω) is 8.2 Å. The polaron is bound by 200 meV, and its mass is 1500. With the band's anisotropy, the coupling is taken to add to the polaron's mass as α = 15.03 would in a round band. The bands' mixing, which is left out, would make the polaron heavier. By direction and band, the masses run from about 0.62 to 87 or more, so one mass stands for them only roughly. The polaron's binding and mass count as no value, since so strongly coupled a carrier may well trap itself and hop, which a large polaron's model doesn't describe."]}, "run_times": {"this_property": ["r²SCAN+rVV10 finite-difference Γ-point phonons with their ground state (8 atoms, 75 k-points): 19 s on 16 vCPUs (AMD EPYC).", "r²SCAN DFPT permittivity and Born charges with their ground state (8 atoms, 75 k-points, further k-points of its own for the field's response): 10 s on 16 vCPUs (AMD EPYC).", "r²SCAN+rVV10 single point with band energies, 2 runs (8 atoms, 75 k-points, bands at 49 k-points): 17 to 18 s each on 4 vCPUs (Intel Xeon).", "Together these used 10 vCPU-minutes."]}}